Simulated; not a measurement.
{"formula": "In(NO3)3", "space_group": "Cc", "property": "point defect", "of": {"defect": "Sn on In's site"}, "method": {"name": "HSE06 supercell at one k-point, with the atoms held where r²SCAN left them after a search in PBEsol, and corrected for its size", "program": "VASP 6.6.1, with our DFT code for the band gap and the permittivities, and pydefect 0.10.1 for the correction"}, "notes": ["Charges from +1 to −1 were calculated, in a supercell of 104 atoms whose images lie 11.7 Å apart. There, at one mean-value k-point, away from Γ, VASP relaxed eleven defect structures with PBEsol, and then, with r²SCAN, the best at each charge that the defect held. A relaxation stops, often at its first step in the second functional, once it is predicted to gain under 4 meV more in the first or 8 meV in the second, and that gain is counted. One that runs out of steps may have up to 50 meV left. The size correction (after Kumagai and Oba) uses a static permittivity of 4.3 to 5.6 by axis.", "Only the nearest neighbours are listed, so longer bonds may be left out.", "The remaining notes are on the crystal's structure and ground state.", "The gap in r²SCAN is typically 20 to 30% too narrow, by our tests."], "caution": "Some of these results are doubtful; see the notes after them.", "values": {"host_band_gap_eV": 5.3, "stable_charges": [1, -1], "transition_levels": [{"charges": "+1/-1", "above_valence_band_eV": 2.72, "below_conduction_band_eV": 2.58}]}, "structure": {"cell": {"a": 13.713, "b": 7.641, "c": 8.842, "beta": 122.23}, "sites": [["In", "4a", 0, 0.2292, 0], ["N", "4a", 0.0294, 0.4918, 0.7616], ["N", "4a", 0.2309, 0.162, 0.1845], ["N", "4a", 0.4321, 0.4388, 0.6996], ["O", "4a", 0.0424, 0.3321, 0.8116], ["O", "4a", 0.0559, 0.3864, 0.3635], ["O", "4a", 0.1615, 0.0593, 0.0649], ["O", "4a", 0.1908, 0.2958, 0.2156], ["O", "4a", 0.3361, 0.1312, 0.2678], ["O", "4a", 0.3648, 0.3312, 0.5858], ["O", "4a", 0.4074, 0.5103, 0.8023], ["O", "4a", 0.4879, 0.0118, 0.5952], ["O", "4a", 0.5246, 0.4723, 0.7075]], "relaxed_in": "r²SCAN", "starting_structure": "a calculated one from the Alexandria database"}, "ground_state": {"method": "r²SCAN", "program": "our DFT code", "energy_above_hull_meV_per_atom": 0, "magnetic_order": "none"}, "notes_on_the_results": {"notes": ["VASP then ran HSE06 on three of the defect's structures and on the perfect cell, with the atoms held. Those are the states that were stable in r²SCAN or might become so, and the hybrid hasn't tested any other charge. The valence-band top is the perfect cell's highest level, moved by r²SCAN's step from its k-point to the true top, and the gap of 5.3 eV is HSE06's by our DFT code.", "As the Fermi level rises through the gap, the defect's charge goes from +1 to −1. (+1/−1) lies 2.72 eV above the valence-band top and 2.58 eV below the conduction-band bottom. It takes more than one electron at once (negative U), and there the charge 0 lies 0.19 eV higher.", "Counting from the valence-band top, the study from r²SCAN's energies, in the same gap, has (+1/−1) at 2.85 eV.", "At a charge of +1, it has 8 O at 2.09 to 2.34 Å, where In had 8 O at 2.18 to 2.39 Å. At a charge of −1, it has 9 O at 2.43 to 2.91 Å and 1 N at 2.94 Å, where In had 8 O at 2.18 to 2.39 Å and 1 N at 2.73 Å, and 4 O atoms have moved 0.6 to 0.7 Å away from the defect's site.", "HSE06 often makes so wide a gap too narrow, by a few tenths of an eV or, in the widest, by over 2 eV, so levels may lie further from one edge or both than is given, and one just inside the true gap may be missed.", "The remaining notes are on the crystal's structure and ground state.", "The crystal's relaxation moved far from the starting structure."], "on_the_method": {"known_error": "Twenty donors' levels were 0.13 eV from measured ones on average, but the eight deeper than 0.1 eV were 0.3 off and the worst 1.2."}}, "run_times": {"this_property": ["Our DFT code, r²SCAN single point (26 atoms, 3×3×3 k-mesh): 17 s on 4 vCPUs (AMD EPYC).", "Our DFT code, HSE06 single point with band energies (26 atoms, 16 k-points, bands at 1 k-point): 93 s on 16 vCPUs (AMD EPYC).", "Our DFT code, r²SCAN single point with band energies (26 atoms, 60 k-points, bands at 4 k-points): 12 s on 16 vCPUs (AMD EPYC).", "Our DFT code, r²SCAN DFPT Γ-point phonons, permittivity and Born charges with their ground state (26 atoms, 3×3×3 k-mesh, further k-points of its own for the field's response): 82 s on 16 vCPUs (AMD EPYC).", "pydefect, finite-size charge corrections, 12 runs: 2 to 3 s each on 4 vCPUs, summing to 32 s.", "Its runs, timed or not, include those on the perfect crystal, and the semilocal search for the defect's structures."]}}